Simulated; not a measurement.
{"formula": "Ag3ZnGa3", "space_group": "P6_3/m", "property": "Bader charges", "method": {"name": "r²SCAN, with Bader's analysis of the density", "program": "our DFT code", "known_error": "In our tests on over 100 crystals, our DFT code's and VASP's mean charges of an element differed by 0.01 e in the median, and by about 0.3 e at most, in perchlorates, where our DFT code's match a calculation with all the electrons."}, "notes": ["A Bader charge is not an oxidation state: in a salt it's usually smaller, and in an alloy it also counts how the atoms share the space.", "Our own script averages the atoms' charges, and gives any maximum of the density on a bond between two like atoms of a non-metal or metalloid to those atoms.", "Electrons between the atoms, as in an electride, count as an atom's unless the density has a maximum there."], "structure": {"cell": {"a": 7.433, "c": 4.892}, "sites": [["Ag", "6h", 0.4746, 0.0923, 0.25], ["Zn", "2c", "1/3", "2/3", 0.25], ["Ga", "6h", 0.0511, 0.8108, 0.25]], "relaxed_in": "r²SCAN", "starting_structure": "a calculated one from the Alexandria database"}, "values": {"mean_charges_e": {"Ag": -0.16, "Zn": 0.25, "Ga": 0.08}, "mean_basin_volumes_Å3": {"Ag": 17.9, "Zn": 14.3, "Ga": 16.4}}, "ground_state": {"method": "r²SCAN", "program": "our DFT code", "energy_above_hull_meV_per_atom": 96, "magnetic_order": "none"}, "run_times": {"this_property": ["Our DFT code, r²SCAN single point with Bader charges (14 atoms, 490 k-points): 11 s on 16 vCPUs (AMD EPYC)."]}}